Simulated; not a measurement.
{"formula": "La3Ru2Zn4", "space_group": "C2/m", "property": "relaxed structure and formation energy", "method": {"name": "r²SCAN", "program": "dft", "known_error": "On alloys and other crystals with few anions or none in our tests, it missed measured formation enthalpies by 0.05 eV per atom and volumes by 1.5% on average. Its competing phases and elements may have used any of our builds. Put on one zero, their energies agreed within 0.13 meV per atom in nine of ten, but about one magnetic run in fifty ended in another state."}, "notes": ["A learned potential took the relaxation's first steps, and DFT finished it. No distortion of lower symmetry was looked for, except any that an order of spins or orbitals brings, so the crystal may be unstable against one.", "The hull is built from a list of measured and predicted phases of these elements, in the same method. Most of those were relaxed by a learned potential and then loosely by DFT, which in a few left the potential's cell as it was.", "In our tests the cohesive energies of 22 transition metals missed by 0.4 eV per atom on average, and a compound carries its elements' errors in proportion.", "The states at the Fermi level are averaged over about 0.1 eV.", "A label such as La1 counts that element's sites, in the structure's order.", "The formation energy is relative to double hcp La, hcp Ru and hcp Zn.", "Our list of phases has no other structure of this formula, so none was compared."], "structure": {"cell": {"a": 11.703, "b": 4.112, "c": 8.839, "beta": 110.76}, "sites": [["La", "2a", 0, 0, 0], ["La", "4i", 0.3084, 0, 0.3538], ["Ru", "4i", 0.3861, 0, 0.7374], ["Zn", "4i", 0.0322, 0, 0.3693], ["Zn", "4i", 0.2781, 0, 0.9413]], "relaxed_in": "r²SCAN", "before_relaxation": {"source": "a calculated one from the Alexandria database", "space_group": "C2/m", "cell": {"a": 11.704, "b": 4.17, "c": 8.896, "beta": 112.01}, "sites": [["La", "2a", 0, 0, 0], ["La", "4i", 0.308, 0, 0.3573], ["Ru", "4i", 0.3869, 0, 0.7367], ["Zn", "4i", 0.0282, 0, 0.3664], ["Zn", "4i", 0.2773, 0, 0.9395]]}}, "values": {"formation_energy_eV_per_atom": -0.316, "energy_above_hull_meV_per_atom": 67, "cohesive_energy_eV_per_atom": 3.68, "band_gap_eV": 0.0, "states_at_fermi_level_per_eV_per_atom": 0.55, "unenhanced_sommerfeld_coefficient_mJ_per_K2_per_mol_of_atoms": 1.29, "density_g_per_cm3": 7.35, "volume_Å3_per_atom": 22.1, "magnetic_order": "none", "dimensions_of_bonding": 3, "is_polar": false, "nearest_neighbours_Å": {"Zn–Zn": 2.49, "Ru–Zn": 2.54, "La–Ru": 2.96}, "neighbours": {"La1": "4 Ru at 3.03 Å, 8 Zn (2 at 3.15, 4 at 3.21 and 2 at 3.47 Å) and 2 La at 3.85 Å", "La2": "3 Ru (2 at 2.96 and 1 at 3.18 Å), 8 Zn at 3.19 to 3.54 Å and 3 La (1 at 3.85 and 2 at 3.91 Å)", "Ru": "3 Zn (1 at 2.54 and 2 at 2.58 Å) and 5 La (2 at 2.96, 2 at 3.03 and 1 at 3.18 Å)", "Zn1": "2 Ru at 2.58 Å, 1 Zn at 2.67 Å and 6 La at 3.15 to 3.29 Å", "Zn2": "2 Zn at 2.49 Å, 1 Ru at 2.54 Å and 6 La at 3.19 to 3.54 Å"}, "lowest_mixture_of_other_formulas": [{"formula": "La2RuZn4", "space_group": "P4/nmm", "share_of_atoms": 0.389, "formation_energy_eV_per_atom": -0.391, "structure_is_by_analogy": true}, {"formula": "LaRuZn2", "space_group": "Pnma", "share_of_atoms": 0.333, "formation_energy_eV_per_atom": -0.367, "structure_is_by_analogy": true}, {"formula": "La5Ru3Zn2", "space_group": "I2_13", "share_of_atoms": 0.278, "formation_energy_eV_per_atom": -0.392, "structure_is_by_analogy": true}], "energy_above_that_mixture_meV_per_atom": 67}, "notes_on_the_results": {"notes": ["No lower state came from starting with parallel or opposed spins."]}, "run_times": {"relaxation_and_ground_state": ["The learned potential PET-MAD, first guess at the structure, which DFT may not use (9 atoms): 10 s on 4 vCPUs (AMD EPYC).", "r²SCAN single point, 3 runs (9 atoms): from 18 s (180 k-points, light settings) to 26 s (60 k-points, spin-polarised) on 4 vCPUs (Intel Xeon), summing to 63 s.", "r²SCAN single point, 9 runs: from 6 s (9 atoms, 180 k-points, spin-polarised, light settings) to 27 s (18 atoms, 96 k-points, spin-polarised, light settings) on 16 vCPUs, summing to 2.0 min.", "r²SCAN relaxation (9 atoms, 240 k-points, 6 steps): 17 s on 16 vCPUs (Intel Xeon).", "r²SCAN single point with band energies (9 atoms, 240 k-points, bands at 314 k-points): 20 s on 16 vCPUs (Intel Xeon).", "Together these used 47 vCPU-minutes."]}}